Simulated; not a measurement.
{"material": "amorphous SiO₂/largely crystalline HfO₂ with an oxide layer of 50% Al and 50% Mg", "family": "dipole layers between amorphous silica and largely crystalline hafnia", "design": {"dopant": "Al", "codopant": "Mg", "share": 50}, "added_cations_1e14_per_cm2": {"Al": 3.63, "Mg": 3.63}, "method": "Learned potentials made this structure. NEP89 quenched the two films, and PET-MAD relaxed them, and then, with every mass set to 25 u, melted the middle of the stack at 5000 K, held it at 3200 K for 4.5 ps, cooled it to 1400 K in 9 ps and then to 100 K, and relaxed it. r²SCAN at 500 eV (PAW, Γ point, dipole correction) then relaxed it for up to 12 steps, towards 0.12 eV/Å. Atoms tagged 0 stayed where the potentials put them, and those tagged 2 moved as one body. The undoped stacks' and crystalline oxides' values were calculated beforehand in the DFT code, with the same PAW files. A threshold shift is the vacuum step of a blank, which is the same stack with a layer of HfO₂, less this stack's.", "check_against_measurements": "This method missed its check: for six elements, differences between mean shifts were 0.32 V off, where 0.25 was allowed and predicting no change gives 0.44. That supports a large change's direction, and not its size. The other quantities are unchecked. Measured with Al alone, in other stacks: +40 mV for each 10¹⁴/cm² (Suarez-Segovia et al., IEEE Electron Device Letters), and +0.12 V for 0.56 nm of its oxide (Zheng et al., IEEE Transactions on Electron Devices, 2022).", "limits": "There is no silicon channel, gate metal or fixed charge, and the layer was put at the interface by hand. The potentials have no explicit long-range electrostatics. PET-MAD's energies favour large dipoles more than r²SCAN's do, so it probably exaggerates differences between layers. The slab's free faces can set its gap. The melt's height is fixed by an assumed volume for each oxide, which the added thickness mostly repeats.", "note": "This is one small glass. Its step scatters from glass to glass by 0.6 to 1.2 V, depending on the layer, so only the mean of many is a prediction. A state's shares are as the DFT code divides it among the atoms, and another division would give other shares.", "zero_of_the_shifts": "The blank only adds HfO₂ to HfO₂, which should shift nothing, yet its vacuum step lies 0.26 ± 0.05 V from that of the stack with no layer, for an unknown cause. So the zero of these shifts is unsure by about that much, and those from the blank were mostly more negative than the measured ones.", "threshold_shift_of_all_cells_V": {"mean": -0.264, "standard_error": 0.083, "cells": 128, "mean_from_the_stack_with_no_layer": 0.0}, "r2SCAN": {"vacuum_step_hafnia_less_silica_eV": -0.548, "slab_gap_eV": 3.279, "highest_filled_state_shares": {"Si": 0.0, "O": 0.94, "Hf": 0.04, "Al": 0.0, "Mg": 0.01}, "lowest_empty_state_shares": {"Si": 0.44, "O": 0.55, "Hf": 0.0, "Al": 0.0, "Mg": 0.0}, "threshold_shift_V": -1.385, "largest_force_left_eV_per_angstrom": 0.073, "dopants": {"Al": {"effective_coordination_number": 4.47, "oxygen_bond_angstrom": 1.822, "share_of_its_oxygens_on_Si": 0.59, "share_of_its_oxygens_on_Hf": 0.53}, "Mg": {"effective_coordination_number": 4.42, "oxygen_bond_angstrom": 2.003, "share_of_its_oxygens_on_Si": 0.17, "share_of_its_oxygens_on_Hf": 0.83}}, "Si_O_Si_bridges": 41, "oxygens_on_one_Si": 13, "O_O_bonds": 0}, "structure_from_the_learned_potentials": {"cell_angstrom": [10.5, 10.5, 28.0], "elements": "Si O O O O Si Si O O O Si O Si O O Si Si O Si Si O O O O O O O Si O O Si O O O O O O O Si O Si Si O O Si O Si O O O O Si O O O O Si O O O Si O O Si O O Si O O Si Si Si O Hf Hf O O O O O O O O Hf O Hf O O O O O Hf O Hf O Hf O O O O O Hf Hf O O Hf Hf O O O O O Hf Hf O O O O Hf Hf O O O O Hf Hf O O O O Hf Hf O O Hf Hf O Hf Hf O O O Hf O Al Mg O O O O O O O O Al Mg Al Mg O O Al Mg", "tags": "000001011011011100101010101100101100001101100101011011011110000110100100221222121111112221212121122121112212111222111122122112111222222112212211111111111111111111", "positions_angstrom": [[2.89, 8.423, 5.655], [7.888, 6.806, 6.003], [8.286, 2.009, 6.981], [9.665, 8.575, 5.507], [4.387, 8.602, 5.08], [7.242, 10.283, 15.589], [6.776, 9.222, 8.536], [4.35, 3.921, 9.284], [9.622, 7.302, 12.961], [8.072, 8.752, 7.673], [1.955, 1.21, 11.172], [8.887, 5.718, 10.957], [1.938, 3.24, 6.722], [7.165, 0.191, 9.056], [10.391, 1.072, 17.549], [9.093, 4.986, 9.623], [1.843, 8.073, 8.196], [3.144, 2.26, 6.242], [5.656, 8.685, 13.99], [1.388, 6.0, 6.197], [6.08, 2.172, 10.396], [4.971, 0.527, 5.49], [1.694, 10.3, 10.443], [1.742, 9.541, 5.298], [9.497, 3.489, 9.52], [8.966, 5.626, 8.191], [5.552, 8.151, 12.459], [8.828, 5.948, 12.714], [0.643, 9.047, 7.655], [0.4, 2.81, 6.418], [9.892, 1.944, 9.934], [2.182, 4.626, 5.959], [4.111, 9.391, 10.684], [9.545, 4.709, 13.458], [7.006, 9.18, 5.245], [5.868, 2.868, 5.934], [1.496, 6.551, 7.728], [10.315, 5.756, 5.899], [2.539, 8.989, 10.871], [6.348, 8.334, 9.826], [8.16, 8.385, 6.078], [7.096, 0.918, 10.483], [3.934, 2.245, 14.954], [10.125, 0.452, 6.027], [8.85, 5.644, 6.568], [3.013, 2.052, 10.288], [0.329, 9.528, 6.117], [2.116, 7.913, 9.748], [4.987, 1.571, 7.993], [8.617, 1.375, 10.743], [1.423, 6.033, 12.732], [9.874, 1.693, 6.999], [0.557, 2.031, 11.016], [8.732, 0.314, 15.764], [2.157, 7.042, 5.22], [8.794, 5.94, 19.168], [5.611, 9.035, 11.117], [2.354, 4.526, 10.886], [7.089, 9.353, 14.258], [5.635, 9.435, 7.41], [4.702, 1.822, 6.401], [6.578, 3.609, 8.296], [3.113, 8.473, 7.272], [2.606, 5.031, 12.465], [6.209, 1.043, 15.53], [1.97, 3.516, 8.307], [2.835, 3.561, 9.708], [10.328, 1.296, 8.484], [8.047, 4.34, 6.104], [5.426, 2.76, 9.041], [7.188, 3.207, 6.826], [5.518, 9.542, 5.796], [3.5, 2.133, 21.093], [10.499, 0.662, 22.486], [1.537, 7.078, 16.651], [6.995, 2.132, 21.097], [5.244, 4.62, 22.863], [5.25, 7.061, 22.913], [4.464, 0.224, 17.417], [5.251, 9.869, 22.859], [3.131, 3.255, 17.209], [4.186, 5.633, 16.992], [0.478, 9.036, 16.921], [3.422, 9.664, 18.699], [5.476, 4.487, 14.786], [0.013, 4.999, 18.732], [10.496, 4.66, 20.906], [10.494, 7.384, 21.1], [0.005, 9.911, 20.901], [8.762, 8.916, 19.053], [1.752, 9.866, 22.857], [5.168, 7.362, 16.881], [3.497, 4.661, 20.907], [3.358, 4.564, 18.72], [10.497, 2.135, 21.099], [7.095, 4.77, 18.8], [1.683, 8.602, 19.304], [3.498, 7.381, 21.103], [8.745, 4.62, 22.861], [0.702, 2.15, 14.766], [7.002, 7.38, 21.094], [0.265, 0.059, 15.495], [10.449, 3.975, 15.066], [1.854, 5.939, 18.472], [1.752, 1.808, 22.909], [3.5, 0.662, 22.484], [3.544, 4.212, 15.487], [8.744, 7.064, 22.92], [5.262, 8.727, 19.204], [6.716, 6.561, 17.806], [8.797, 3.426, 19.213], [3.504, 9.906, 20.902], [6.998, 5.914, 22.49], [8.746, 3.25, 21.388], [7.064, 3.605, 17.242], [1.986, 0.572, 18.797], [6.84, 9.142, 16.788], [7.551, 1.061, 18.341], [6.997, 0.664, 22.488], [8.747, 8.5, 21.385], [4.491, 9.682, 14.498], [1.745, 4.616, 22.861], [8.752, 9.873, 22.853], [5.234, 3.97, 19.29], [8.752, 2.38, 17.391], [1.747, 8.497, 21.385], [10.494, 3.646, 17.206], [1.902, 7.686, 14.827], [3.365, 8.162, 17.264], [5.245, 1.813, 22.916], [5.247, 3.252, 21.388], [5.251, 8.498, 21.386], [1.741, 7.058, 22.915], [6.998, 9.91, 20.905], [10.493, 5.912, 22.491], [6.971, 9.837, 18.758], [1.674, 3.515, 19.331], [1.748, 3.25, 21.386], [3.495, 5.912, 22.493], [10.176, 6.398, 17.044], [8.746, 1.813, 22.915], [6.999, 4.658, 20.906], [0.28, 9.953, 18.747], [1.687, 5.133, 15.654], [4.336, 0.658, 15.714], [8.629, 7.303, 17.807], [0.41, 9.468, 13.951], [2.384, 0.397, 15.381], [2.214, 8.494, 12.33], [5.476, 7.252, 14.813], [7.234, 5.913, 12.956], [2.493, 3.729, 13.532], [4.117, 5.595, 12.713], [8.696, 3.052, 15.446], [0.851, 7.629, 13.311], [6.69, 3.078, 15.381], [5.629, 5.759, 13.588], [2.547, 9.45, 14.021], [6.481, 10.356, 11.528], [2.444, 0.956, 12.674], [2.372, 1.929, 14.123], [1.532, 2.228, 17.841]]}, "structure_after_r2SCAN": {"cell_angstrom": [10.5, 10.5, 28.0], "elements": "Si O O O O Si Si O O O Si O Si O O Si Si O Si Si O O O O O O O Si O O Si O O O O O O O Si O Si Si O O Si O Si O O O O Si O O O O Si O O O Si O O Si O O Si O O Si Si Si O Hf Hf O O O O O O O O Hf O Hf O O O O O Hf O Hf O Hf O O O O O Hf Hf O O Hf Hf O O O O O Hf Hf O O O O Hf Hf O O O O Hf Hf O O O O Hf Hf O O Hf Hf O Hf Hf O O O Hf O Al Mg O O O O O O O O Al Mg Al Mg O O Al Mg", "tags": "000001011011011100101010101100101100001101100101011011011110000110100100221222121111112221212121122121112212111222111122122112111222222112212211111111111111111111", "positions_angstrom": [[2.89, 8.423, 5.655], [7.888, 6.806, 6.003], [8.286, 2.009, 6.981], [9.665, 8.575, 5.507], [4.387, 8.602, 5.08], [7.099, 10.23, 15.51], [6.776, 9.222, 8.536], [4.346, 3.906, 9.3], [9.475, 7.284, 12.947], [8.072, 8.752, 7.673], [1.922, 1.19, 11.139], [8.756, 5.7, 10.939], [1.938, 3.24, 6.722], [7.162, 0.189, 9.054], [10.224, 1.036, 17.458], [9.026, 4.967, 9.619], [1.843, 8.073, 8.196], [3.144, 2.26, 6.242], [5.52, 8.632, 13.946], [1.388, 6.0, 6.197], [6.09, 2.171, 10.396], [4.971, 0.527, 5.49], [1.641, 10.283, 10.41], [1.742, 9.541, 5.298], [9.439, 3.472, 9.525], [8.966, 5.626, 8.191], [5.431, 8.12, 12.409], [8.684, 5.93, 12.684], [0.643, 9.047, 7.655], [0.4, 2.81, 6.418], [9.863, 1.934, 9.932], [2.182, 4.626, 5.959], [4.057, 9.421, 10.661], [9.408, 4.687, 13.403], [7.006, 9.18, 5.245], [5.868, 2.868, 5.934], [1.496, 6.551, 7.728], [10.315, 5.756, 5.899], [2.497, 8.984, 10.865], [6.302, 8.334, 9.806], [8.16, 8.385, 6.078], [7.084, 0.897, 10.491], [3.811, 2.222, 14.907], [10.125, 0.452, 6.027], [8.85, 5.644, 6.568], [2.994, 2.02, 10.259], [0.329, 9.528, 6.117], [2.115, 7.896, 9.74], [4.987, 1.571, 7.993], [8.61, 1.337, 10.755], [1.273, 6.018, 12.635], [9.874, 1.693, 6.999], [0.543, 2.042, 10.994], [8.593, 0.237, 15.66], [2.157, 7.042, 5.22], [8.623, 5.899, 19.091], [5.552, 9.03, 11.091], [2.3, 4.498, 10.858], [6.955, 9.303, 14.177], [5.635, 9.435, 7.41], [4.702, 1.822, 6.401], [6.578, 3.609, 8.296], [3.113, 8.473, 7.272], [2.469, 5.013, 12.438], [6.074, 0.994, 15.447], [1.97, 3.516, 8.307], [2.826, 3.539, 9.705], [10.328, 1.296, 8.484], [8.047, 4.34, 6.104], [5.43, 2.756, 9.046], [7.188, 3.207, 6.826], [5.518, 9.542, 5.796], [3.324, 2.11, 21.0], [10.323, 0.64, 22.393], [1.376, 7.047, 16.6], [6.819, 2.109, 21.005], [5.068, 4.597, 22.77], [5.074, 7.038, 22.821], [4.347, 0.211, 17.371], [5.075, 9.846, 22.766], [2.958, 3.232, 17.124], [3.994, 5.637, 16.924], [0.332, 9.01, 16.824], [3.248, 9.655, 18.616], [5.337, 4.454, 14.745], [-0.16, 4.967, 18.656], [10.32, 4.638, 20.813], [10.318, 7.361, 21.008], [-0.172, 9.889, 20.809], [8.588, 8.883, 18.954], [1.576, 9.844, 22.764], [5.002, 7.366, 16.854], [3.32, 4.638, 20.814], [3.186, 4.531, 18.634], [10.321, 2.112, 21.007], [6.922, 4.723, 18.714], [1.504, 8.58, 19.204], [3.321, 7.359, 21.01], [8.569, 4.597, 22.768], [0.576, 2.1, 14.696], [6.826, 7.357, 21.002], [0.118, 0.026, 15.411], [10.311, 3.918, 14.999], [1.681, 5.909, 18.407], [1.575, 1.785, 22.816], [3.324, 0.639, 22.391], [3.396, 4.2, 15.424], [8.567, 7.042, 22.828], [5.087, 8.664, 19.092], [6.532, 6.51, 17.742], [8.63, 3.386, 19.123], [3.327, 9.884, 20.81], [6.822, 5.891, 22.397], [8.57, 3.227, 21.295], [6.909, 3.567, 17.147], [1.812, 0.545, 18.702], [6.671, 9.102, 16.702], [7.408, 1.011, 18.244], [6.82, 0.642, 22.396], [8.571, 8.477, 21.293], [4.366, 9.632, 14.469], [1.569, 4.594, 22.769], [8.575, 9.85, 22.761], [5.062, 3.928, 19.192], [8.588, 2.349, 17.305], [1.571, 8.475, 21.292], [10.321, 3.615, 17.112], [1.756, 7.624, 14.767], [3.188, 8.164, 17.176], [5.069, 1.79, 22.823], [5.07, 3.229, 21.295], [5.074, 8.475, 21.294], [1.565, 7.036, 22.822], [6.822, 9.887, 20.812], [10.316, 5.89, 22.398], [6.801, 9.807, 18.678], [1.498, 3.482, 19.236], [1.572, 3.227, 21.293], [3.318, 5.889, 22.4], [10.013, 6.37, 16.972], [8.569, 1.79, 22.822], [6.822, 4.635, 20.814], [0.102, 9.913, 18.655], [1.527, 5.094, 15.583], [4.2, 0.63, 15.668], [8.448, 7.25, 17.73], [0.309, 9.439, 13.868], [2.267, 0.364, 15.335], [2.137, 8.465, 12.303], [5.341, 7.212, 14.778], [7.09, 5.886, 12.922], [2.337, 3.697, 13.479], [3.966, 5.586, 12.727], [8.548, 2.983, 15.346], [0.715, 7.605, 13.26], [6.539, 3.023, 15.292], [5.492, 5.736, 13.576], [2.427, 9.385, 14.021], [6.427, 10.342, 11.514], [2.388, 0.927, 12.638], [2.254, 1.889, 14.087], [1.364, 2.197, 17.751]]}, "run_times": ["melt and quench of 2 cells with the learned potential PET-MAD, 64 runs (162 atoms): 2,383 to 5,736 s each on 4 vCPUs (AMD EPYC, Intel Xeon).", "r²SCAN relaxation, 128 runs (162 atoms): 90 to 1,083 s each on 16 vCPUs (AMD EPYC, Intel Xeon).", "HSE06 single point, 4 runs (162 atoms): 473 to 665 s each on 16 vCPUs (AMD EPYC, Intel Xeon)."]}